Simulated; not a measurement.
{"formula": "MgRhAsO6", "space_group": "P-31c", "property": "effective masses", "method": {"name": "r²SCAN without spin–orbit coupling or phonons, as the bare bands' conductivity masses, averaged over each edge's carriers at 300 K", "program": "The DFT code and BoltzTraP2 26.3.1"}, "notes": ["A carrier's mass is the harmonic mean over directions.", "The distance to the next band is the least at one k-point, among the states within 0.1 eV of the edge.", "The moments are held in their order, which a real crystal may have lost at 300 K. Another order, even of nearly the same energy, can halve or double a heavy mass.", "Values are capped at 50 mₑ. A heavier mass is only rough, and the interpolation's noise can make it far too light.", "Coordinates of k are in the reciprocal axes of the conventional cell.", "The remaining notes are on the crystal's structure and ground state.", "r²SCAN can choose the wrong magnetic order, or give one to a crystal that really has none."], "caution": "Some of these results are doubtful; see the notes after them.", "values": {"electron_mass_mₑ": 4.7, "electron_masses_by_direction_mₑ": {"in the ab plane": 3.2, "along c": "over 50"}, "electron_density_of_states_mass_mₑ": 16, "effective_density_of_conduction_states_at_300_K_per_cm3": 1.6e+21, "conduction_bottom_at": "near k = (0.13, 0.13, 0.2)", "distance_to_the_next_conduction_band_of_its_spin_eV": 0.0, "hole_mass_mₑ": 1.3, "hole_masses_by_direction_mₑ": {"in the ab plane": 0.9, "along c": 26}, "hole_density_of_states_mass_mₑ": 2.9, "effective_density_of_valence_states_at_300_K_per_cm3": 1.2e+20, "valence_top_at": "near k = (0.33, 0.33, 0.26)", "distance_to_the_next_valence_band_of_its_spin_eV": 0.35}, "structure": {"cell": {"a": 4.935, "c": 8.867}, "sites": [["Mg", "2b", 0, 0, 0], ["Rh", "2c", "1/3", "2/3", 0.25], ["As", "2d", "2/3", "1/3", 0.25], ["O", "12i", 0.0179, 0.3622, 0.6362]], "relaxed_in": "r²SCAN", "starting_structure": "a calculated one from the Alexandria database"}, "ground_state": {"method": "r²SCAN", "program": "dft", "energy_above_hull_meV_per_atom": 101, "magnetic_order": "antiferromagnetic"}, "notes_on_the_results": {"notes": ["Electrons, whose edge lies at a point near k = (0.13, 0.13, 0.2): 3.19 mₑ in the ab plane and 69 along c, with a harmonic mean of 4.67. Their density-of-states mass, with all bands and valleys, is 16.1 mₑ. At the edge's own wavevector, the next band of its spin lies 0.19 eV higher. Among the states within 0.1 eV of the edge, that vertical distance falls to zero.", "HSE06 puts the conduction bottom at A, so the electrons' masses may differ from these.", "The gap of these bands, 0.17 eV, is well under HSE06's, 0.48, but HSE06 can overstate the gaps of such compounds, so either may be the nearer.", "The real crystal may be a metal, without these band edges.", "The remaining notes are on the crystal's structure and ground state.", "Without a U, the gap in r²SCAN of a compound with moments on an open d shell can be several times too narrow.", "The ground state leaves out spin–orbit coupling, which is strong on Rh, and can change or remove the moments, and with them the order and any gap."], "on_the_method": {"known_error": "We have no test on magnets or on bands as narrow as its electrons', whose masses depend strongly on the functional, and whose real carriers often hop as small polarons."}}, "run_times": {"this_property": ["r²SCAN single point with band energies, 6 runs (18 atoms, 320 k-points, spin-polarised): from 8 s (bands at 2 k-points) to 66 s (bands at 320 k-points) on 16 vCPUs (AMD EPYC), summing to 4.4 min.", "BoltzTraP2, band interpolation and Boltzmann transport (18 atoms, 8 bands, 544 irreducible k-points): 11 s on 4 vCPUs (AMD EPYC).", "Together these used 71 vCPU-minutes."]}}